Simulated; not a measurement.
{"film": "amorphous InGaZnO₄", "defect": "an oxygen vacancy", "method": "Plane-wave PAW DFT in VASP 6.6.1, with the potentials In_d, Ga_d_GW, Zn, O and H, at 450 eV, in a periodic amorphous cell of about 72 metal atoms, made self-consistent at the one k-point (¼, ¼, ¼). Each run begins with a rough one in PBEsol, which in a charged cell gives a BRMIX warning, as it starts from neutral atoms. Every run is a single point at a structure that r²SCAN relaxed in our DFT code, in a cell that a learned potential had quenched. A defect's structure is a minimum from a search about one site. It needn't be the lowest there, nor its charge the stable one. The cell has one defect for about 100 O, and a uniform background cancels any charge. Its O are matched to the perfect film's by the least movement, which also names any vacant site, and a distance from the defect is from the nearest of that site and its H. r²SCAN and LAK are meta-GGAs, and HSE06 is a screened hybrid. A quadrupole coupling, as NMR sees it, is C_Q = eQV_zz/h, where V_zz is the largest principal value in size of the electric field gradient at the nucleus, with the atoms at rest and no spin. η is that tensor's asymmetry, from 0 to 1, and near 1 the sign of C_Q means little. Q is 2.85783 for ²H, −25.58 for ¹⁷O, 772 for ¹¹⁵In, 107 for ⁷¹Ga and 122 for ⁶⁷Zn, in mb (Pyykkö, Mol. Phys. 116, 1328, 2018), the last good to 8%. The cores are frozen, so their polarisation is left out. The atoms described are any H, any hydroxyl's O, the nearest metal to any H on metal and, where electrons are trapped, the nearby metal or pair of metals whose spheres gain most s electrons in r²SCAN. Beside an H, those must also match the metals that hold the electrons in our DFT code. If that leaves no O or no metal, the most changed one is added, which is that within 4 Å whose 1s level the defect moves most, up or down. In, Ga and Zn count as bonded to O within 2.65, 2.35 and 2.5 Å, and to H within 2.45, 2.2 and 2.25, and H to O within 1.3.", "film's_making": "The film is modelled by 8 cubic, periodic and stoichiometric cells of 168 atoms, with no surface and no hydrogen of their own. A learned potential cooled each from a melt, at 10 K/ps from 1,900 to 700 K, at no pressure. r²SCAN relaxed the cells to zero pressure, though a cube keeps a shear stress of about 1 GPa, and aged them: it put a vacancy (neutral, and +2) or a proton at each O, or a hydride beside each metal atom, relaxed, undid that and relaxed again, and kept any form that was over 0.04 eV lower with no O–O or metal–metal bond. A wider search can still find lower ones. A sputtered or ALD film isn't made so, and its structure may differ.", "known_errors": "Against PySCF's r²SCAN with all electrons in 11 small molecules, the gradients at In, Ga and Zn were on average 10 to 12% too small with the usual potentials, and 2 to 4% with semicore ones, which free the next s and p shells. With either they were about 4% too small at O, and 3% too large at H. In four cells of amorphous InGaZnO₄, semicore potentials raised In's by 10%, Ga's by 9% and Zn's by 4%. No value here is corrected for that. In five defects' cells with the usual potentials, a cutoff of 600 eV or four k-points moved an element's in r²SCAN by under 1% on average. No larger cell was tried, and no second code has repeated a film.", "lab_check": "Against seven measured couplings of Zn, Ga and O in crystalline oxides and hydroxides, r²SCAN's median miss was 20%, which misses our bar of 15%, LAK's 20% and HSE06's 18%. r²SCAN's were 20 to 26% too small at three Ga, 43% at the one Zn, and up to 17% too large at three O. With semicore potentials, which we tried afterwards, its median miss was 18%. We found none at In or H, or in a film.", "series": "Quadrupole couplings: oxygen vacancies in amorphous InGaZnO₄", "cell": {"name": "cell 4, site 136", "atoms_with_no_defect": "In24 Ga24 Zn24 O96", "side_Å": 12.96, "film's_density_g/cm³": 5.84}, "charge": "0", "metals_about_the_vacant_site_in_the_perfect_film": "In3Ga", "atoms_within_4_Å_of_the_defect_or_described_below,_by_their_numbers_in_this_cell,_xyz_in_Å": "the vacant site: 0.00 0.00 0.00; In 17: 0.00 -0.27 -1.67; O 137: 1.79 -0.96 -0.68; In 8: 1.33 -0.80 1.51; Ga 31: 0.50 2.17 0.20; In 18: -2.02 0.08 1.04; O 117: 1.28 1.30 1.70; O 105: -0.64 -1.04 2.18; O 138: -1.35 2.11 1.18; O 132: -0.54 2.36 -1.34; O 98: 2.26 1.98 -0.88; O 165: -3.12 0.59 -0.72; O 77: -1.07 -1.88 -2.48; Ga 44: -2.39 2.09 -1.43; O 136: 0.82 0.73 -3.36; In 21: 3.50 0.26 -0.70; O 157: 2.15 -2.80 1.20; O 123: -1.48 -3.47 0.40; O 163: 0.90 -3.61 -1.09; Ga 42: -1.60 -3.27 -1.41; Ga 39: 2.60 -2.85 -0.70", "about_this_form": ["In r²SCAN this form's highest filled level lies over the conduction edge or within 0.3 eV of it, so in a larger cell the band may take its electrons.", "Ga 31 gains under 0.2 e of Bader charge in our DFT code's r²SCAN, or a tenth of the two trapped electrons, so it isn't counted as sharing them."], "nuclei": [{"nucleus": "¹⁷O of atom 137", "is": "the most changed O within 4 Å", "neighbours_(and_how_many_O_each_metal_has)": "Ga at 2.05 Å (6 O), In at 2.11 Å (6 O), In at 2.15 Å (3 O), In at 2.25 Å (5 O)", "from_the_defect_Å": 2.14, "in_the_perfect_film": "Ga at 1.90 Å (6 O), In at 2.03 Å (4 O), In at 2.09 Å (6 O)", "moved_from_there_Å": 1.06, "in_the_perfect_film_in_r²SCAN": {"C_Q_MHz": 3.48, "η": 0.16}, "C_Q_MHz": {"r²SCAN": 0.99, "LAK": 0.94, "HSE06": 0.9}, "η": {"r²SCAN": 0.3, "LAK": 0.3, "HSE06": 0.62}}, {"nucleus": "¹¹⁵In of atom 17", "is": "a metal with a share of the trapped electrons", "neighbours": "O at 2.10, 2.12 and 2.15 Å; nearest metal Ga at 3.12 Å", "from_the_defect_Å": 1.69, "in_the_perfect_film": "O at 2.03, 2.03, 2.05 and 2.11 Å; nearest metal Zn at 3.22 Å", "moved_from_there_Å": 0.53, "s_electrons_gained_in_r²SCAN": 0.13, "in_the_perfect_film_in_r²SCAN": {"C_Q_MHz": 221, "η": 0.34}, "C_Q_MHz": {"r²SCAN": 159, "LAK": 159, "HSE06": 167}, "η": {"r²SCAN": 0.36, "LAK": 0.46, "HSE06": 0.45}}, {"nucleus": "⁷¹Ga of atom 31", "is": "a metal that gains s electrons but holds little of the trapped ones", "neighbours": "O at 1.88, 1.88, 1.90, 2.07 and 2.09 Å; nearest metal In at 2.93 Å", "from_the_defect_Å": 2.24, "in_the_perfect_film": "O at 1.92, 1.96, 2.02, 2.03, 2.07 and 2.09 Å; nearest metal In at 3.01 Å", "moved_from_there_Å": 0.23, "s_electrons_gained_in_r²SCAN": 0.05, "in_the_perfect_film_in_r²SCAN": {"C_Q_MHz": 13.6, "η": 0.4}, "C_Q_MHz": {"r²SCAN": -19.5, "LAK": -19.8, "HSE06": -20.6}, "η": {"r²SCAN": 0.58, "LAK": 0.6, "HSE06": 0.58}}], "other_atoms_within_4_Å": {"columns": "the atom (and its neighbours), its distance from the defect in Å, C_Q in MHz in the perfect film in r²SCAN, the same here in r²SCAN, LAK and HSE06, and η here in r²SCAN", "rows": ["In 8 (5 O) 2.17 -126 -147 -145 -152 0.86", "In 18 (5 O, was 6 O) 2.27 -152 -154 -150 -162 0.14", "O 117 (In2Ga, was In3Ga) 2.49 5.10 6.47 6.06 6.68 0.25", "O 105 (In3) 2.50 5.02 6.10 5.54 6.38 0.20", "O 138 (InGa2) 2.77 -4.30 -4.36 -4.12 -4.49 0.94", "O 132 (Ga2Zn) 2.77 4.64 4.59 4.37 4.73 0.55", "O 98 (In2GaZn) 3.13 0.80 1.17 1.12 1.14 0.71", "O 165 (InGaZn) 3.26 5.10 5.00 4.59 5.32 0.82", "O 77 (In2Ga) 3.30 5.38 4.68 4.35 5.00 0.45", "Ga 44 (4 O) 3.48 24.7 23.4 23.5 24.4 0.68", "O 136 (In2Zn) 3.53 4.93 4.85 4.45 5.07 0.48", "In 21 (6 O) 3.58 230 239 236 253 0.48", "O 157 (In2Ga2) 3.73 -1.23 -1.79 -1.76 -1.81 0.53", "O 123 (InGa2) 3.80 4.78 5.22 4.80 5.49 0.04", "O 163 (In2Ga) 3.88 4.18 4.83 4.53 5.09 0.18", "Ga 42 (4 O) 3.91 19.8 19.6 19.7 20.2 0.62", "Ga 39 (6 O) 3.92 -6.5 15.0 15.1 15.2 0.73"]}, "run_times": ["r²SCAN ground state, with core levels and field gradients, in VASP, 2 runs (167 to 168 atoms): 839 to 1,881 s each on 16 vCPUs (Intel Xeon).", "LAK ground state, with core levels and field gradients, in VASP (167 atoms): 1,572 s on 16 vCPUs (Intel Xeon).", "HSE06 ground state, with core levels and field gradients, in VASP (167 atoms): 3,747 s on 16 vCPUs (Intel Xeon)."]}